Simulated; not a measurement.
{"formula": "Ti2PtIn", "space_group": "P4/mmm", "property": "relaxed structure and formation energy", "method": {"name": "r²SCAN", "program": "dft", "known_error": "On alloys and other crystals with few anions or none in our tests, it missed measured formation enthalpies by 0.05 eV per atom and volumes by 1.5% on average. Its competing phases and elements may have used any of our builds. Put on one zero, their energies agreed within 0.13 meV per atom in nine of ten, but about one magnetic run in fifty ended in another state."}, "notes": ["A learned potential took the relaxation's first steps, and DFT finished it. No distortion of lower symmetry was looked for, except any that an order of spins or orbitals brings, so the crystal may be unstable against one.", "The values with spin–orbit coupling rest on a further run, with no atom moved and the spins started along c. All the others leave it out.", "The hull is built from a list of measured and predicted phases of these elements, in the same method. Most of those were relaxed by a learned potential and then loosely by DFT, which in a few left the potential's cell as it was.", "In our tests the cohesive energies of 22 transition metals missed by 0.4 eV per atom on average, and a compound carries its elements' errors in proportion.", "The states at the Fermi level are averaged over about 0.1 eV.", "The formation energy is relative to ω-Ti (lower in r²SCAN than its usual form), fcc Pt and tetragonal In.", "Our list of phases has no other structure of this formula, so none was compared.", "r²SCAN can give a metal moments that are too large, or that the real one lacks, and can choose the wrong order."], "structure": {"cell": {"a": 4.057, "c": 4.16}, "sites": [["Ti", "2e", 0, 0.5, 0.5], ["Pt", "1a", 0, 0, 0], ["In", "1c", 0.5, 0.5, 0]], "relaxed_in": "r²SCAN", "before_relaxation": {"source": "a calculated one from the Alexandria database", "space_group": "P4/mmm", "cell": {"a": 4.056, "c": 4.174}, "sites": [["Ti", "2e", 0, 0.5, 0.5], ["Pt", "1a", 0, 0, 0], ["In", "1c", 0.5, 0.5, 0]]}}, "values": {"formation_energy_eV_per_atom": -0.607, "energy_above_hull_meV_per_atom": 52, "cohesive_energy_eV_per_atom": 4.97, "band_gap_eV": 0.0, "states_at_fermi_level_per_eV_per_atom": 0.56, "unenhanced_sommerfeld_coefficient_mJ_per_K2_per_mol_of_atoms": 1.32, "density_g_per_cm3": 9.84, "volume_Å3_per_atom": 17.11, "magnetic_order": "antiferromagnetic", "kind_of_order_is_decided_in_this_method": true, "net_moment_μB_per_formula_unit": 0.0, "formation_energy_with_spin_orbit_eV_per_atom": -0.606, "band_gap_with_spin_orbit_eV": 0.0, "states_at_fermi_level_with_spin_orbit_per_eV_per_atom": 0.56, "dimensions_of_bonding": 3, "is_polar": false, "nearest_neighbours_Å": {"Pt–In": 2.87, "Ti–Ti": 2.87}, "neighbours": {"Ti": "4 Ti at 2.87 Å, 4 Pt at 2.91 Å and 4 In at 2.91 Å [cuboctahedron]", "Pt": "4 In at 2.87 Å and 8 Ti at 2.91 Å [cuboctahedron]", "In": "4 Pt at 2.87 Å and 8 Ti at 2.91 Å [cuboctahedron]"}, "lowest_mixture_of_other_formulas": [{"formula": "Ti3Pt2In3", "space_group": "P-62m", "share_of_atoms": 0.667, "formation_energy_eV_per_atom": -0.642, "structure_is_from": "Alexandria"}, {"formula": "Ti3Pt", "space_group": "Pm-3n", "share_of_atoms": 0.333, "formation_energy_eV_per_atom": -0.694, "structure_is_from": "the Materials Project"}], "energy_above_that_mixture_meV_per_atom": 52}, "run_times": {"relaxation_and_ground_state": ["The learned potential PET-MAD, first guess at the structure, which DFT may not use (4 atoms): 11 s on 4 vCPUs (Intel Xeon).", "r²SCAN single point, 13 runs: from 5 s (4 atoms, 432 k-points, light settings) to 26 s (16 atoms, 108 k-points, spin-polarised, light settings) on 4 vCPUs, summing to 3.4 min.", "r²SCAN single point, 5 runs (spin-polarised): from 12 s (16 atoms, 126 k-points, light settings) to 50 s (16 atoms, 768 k-points) on 16 vCPUs (AMD EPYC), summing to 2.2 min.", "r²SCAN relaxation (4 atoms, 588 k-points, spin-polarised, 6 steps): 15 s on 4 vCPUs (AMD EPYC).", "r²SCAN relaxation, 6 runs (spin-polarised, 5 steps): from 17 s (4 atoms, 3,072 k-points) to 93 s (16 atoms, 768 k-points) on 16 vCPUs (AMD EPYC), summing to 3.6 min.", "r²SCAN single point (4 atoms, 432 k-points, spin-polarised, light settings): 33 s on 4 vCPUs (Intel Xeon).", "r²SCAN single point with band energies (8 atoms, 1,536 k-points, bands at 160 k-points, spin-polarised): 20 s on 16 vCPUs (AMD EPYC).", "r²SCAN single point with density of states (8 atoms, 128 k-points, 1,024-point k-mesh for the density of states, spin-polarised): 13 s on 16 vCPUs (AMD EPYC).", "r²SCAN+SOC single point with density of states (8 atoms, 128 k-points, 1,024-point k-mesh for the density of states): 24 s on 16 vCPUs (Intel Xeon).", "Together these used 2.1 vCPU-hours."]}}